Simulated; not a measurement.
{"formula": "MoFe4Pt5", "space_group": "P4/mmm", "property": "orbital make-up of the electronic states", "method": {"name": "r²SCAN, with Löwdin's projections of the states", "program": "our DFT code", "known_error": "In our tests on 61 crystals, our DFT code and VASP agreed within 0.05 eV on a centre and 1 point on a share nine times in ten, but another choice of orbitals often changes a share by 10 to 60% of itself, and typically moves a centre by 0.1 eV, or by 0.3 for an early metal's d and 0.7 for a metal's p."}, "notes": ["Our DFT code projects the states on free atoms' orbitals, made orthogonal by Löwdin's method, and our own script averages over energy, so counts and shares are approximate.", "A shell's centre is the mean energy of the middle 80% of its filled states, over all its element's atoms, and its marks are the means around their 10% and 90% points. Its count includes its share of the bonds, so a formally empty shell has one too.", "Energies are from the Fermi level, and states are counted down to −12 eV, or −17 for Mo 4d. A shell may have gaps between its marks, so its centre is a mean and needn't be a level. Weight in a distant band can pull a mark far out, and the centre too.", "Densities of states are of both spins, and are converged to about 5%, except beside narrow peaks and in dips. Those at the Fermi level are averaged over about 0.1 eV, so beside a steep edge they take in its tail.", "The rest of the states lies in shells that aren't named, such as most elements' outer s, or in no orbital, as between the atoms. Most metals' empty p shells aren't projected on, so their neighbours' counts and shares take in part of that weight.", "These states are calculated without spin–orbit coupling, which would split Pt 5d.", "The remaining notes are on the crystal's structure and ground state.", "r²SCAN puts the magnetic metals Cr, Fe and Co too low in energy beside many of their compounds, so one that has been made can seem unstable, most of all where that element is among its competing phases.", "r²SCAN can give a metal moments that are too large, or that the real one lacks, and can choose the wrong order."], "caution": "The crystal's structure or ground state is in some doubt; see the notes after the results.", "structure": {"cell": {"a": 2.73, "c": 18.994}, "sites": [["Mo", "1a", 0, 0, 0], ["Fe", "2g", 0, 0, 0.2058], ["Fe", "2g", 0, 0, 0.4019], ["Pt", "1d", 0.5, 0.5, 0.5], ["Pt", "2h", 0.5, 0.5, 0.1048], ["Pt", "2h", 0.5, 0.5, 0.3037]], "relaxed_in": "r²SCAN", "starting_structure": "a calculated one from the Alexandria database"}, "values": {"filled_shells": {"Mo 4d": {"electrons_per_atom": 5.2, "centre_eV": -3.03, "lower_mark_eV": -6.2, "upper_mark_eV": -0.6}, "Fe 3d": {"electrons_per_atom": 6.5, "centre_eV": -3.3, "lower_mark_eV": -5.6, "upper_mark_eV": -0.8}, "Pt 5d": {"electrons_per_atom": 9.0, "centre_eV": -3.96, "lower_mark_eV": -6.2, "upper_mark_eV": -1.5}}, "states_at_the_fermi_level_per_eV_per_atom": 0.58, "mean_states_per_eV_per_atom_in_ranges_from_the_fermi_level": {"−1.5 to 0 eV": 0.84, "−0.3 to 0 eV": 0.64, "0 to 0.3 eV": 0.56, "0 to 1.5 eV": 0.84}, "shares_at_the_fermi_level_percent": {"Fe 3d": 50, "Pt 5d": 21, "Mo 4d": 15, "the rest": 15}, "states_at_the_fermi_level_per_eV_per_atom_of_its_element": {"Mo 4d": 0.84, "Fe 3d": 0.72, "Pt 5d": 0.24}}, "ground_state": {"method": "r²SCAN", "program": "our DFT code", "energy_above_hull_meV_per_atom": 9, "magnetic_order": "antiferromagnetic", "kind_of_order_is_decided_in_this_method": false}, "notes_on_the_results": {"notes": ["Within 1.5 eV of the Fermi level the density of states, per eV and atom and averaged over about 0.1 eV, is highest (1.25) at +1.35 eV. Within 1.5 eV of the Fermi level it is lowest (0.53) at +0.35 eV.", "The remaining notes are on the crystal's structure and ground state.", "The magnetic order is undecided, since the lowest states are too close to rank with confidence."]}, "run_times": {"this_property": ["Our DFT code, r²SCAN single point with density of states (20 atoms, 507 k-points, 1,728-point k-mesh for the density of states, spin-polarised): 93 s on 16 vCPUs (AMD EPYC)."]}}